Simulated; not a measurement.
{"formula": "NaPu2F8", "space_group": "P-1", "property": "magnetic ground state among collinear orders", "method": {"name": "r²SCAN+U (U = 1 eV on Pu)", "program": "dft", "known_error": "Our tests don't give its error for the magnetic order of a compound of Np or Pu, and it can choose the wrong order, or give one to a crystal that really has none."}, "notes": ["The moments are spins alone, and a site's is that within a sphere whose radius is about 0.4 of its atom's shortest bond.", "The values with spin–orbit coupling rest on a further run, with no atom moved and the spins started along c. All the others leave it out. A small change in an actinide's spin doesn't show that the coupling matters little.", "The polarisation is averaged over about 0.1 eV.", "The moments on plutonium are the spins alone, without the orbital moment, which opposes the spin and is usually as large or larger. The real moments on plutonium, and their order, may be quite different, or they may vanish."], "caution": "Some of these results are doubtful; see the notes after them.", "structure": {"cell": {"a": 4.091, "b": 6.359, "c": 6.631, "alpha": 105.03, "beta": 107.71, "gamma": 101.44}, "sites": [["Na", "1a", 0, 0, 0], ["Pu", "2i", 0.272, 0.3221, 0.6772], ["F", "2i", 0.1336, 0.9303, 0.6621], ["F", "2i", 0.2027, 0.5025, 0.3932], ["F", "2i", 0.2249, 0.7996, 0.2286], ["F", "2i", 0.4418, 0.3221, 0.0567]], "relaxed_in": "r²SCAN+U (U = 1 eV on Pu)", "starting_structure": "a calculated one from the Alexandria database"}, "values": {"magnetic_order": "ferromagnetic", "kind_of_order_is_decided_in_this_method": false, "net_moment_μB_per_formula_unit": 9.0, "magnetisation_T": 0.69, "site_moments_μB": {"Pu": 4.02}, "spin_polarisation_at_fermi_level_percent": 100, "whole_band_gap_of_the_insulating_spin_eV": 6.03, "with_spin_orbit": {"sizes_of_spin_moments_μB": {"Pu": 3.86}, "net_spin_moment_μB_per_formula_unit": 8.69}, "without_it_on_the_same_k_points": {"sizes_of_spin_moments_μB": {"Pu": 4.02}, "net_spin_moment_μB_per_formula_unit": 9.0}, "list_of_orders": [{"order": "parallel spins", "energy_meV_per_magnetic_atom": 0}, {"order": "spins opposed in none of the Pu–Pu pairs at 3.93 Å, none at 4.09 Å and all at 4.14 Å", "energy_meV_per_magnetic_atom": 1.2}, {"order": "spins opposed in half of the Pu–Pu pairs at 3.93 Å, none at 4.09 Å and none at 4.14 Å", "energy_meV_per_magnetic_atom": 1.2}, {"order": "spins opposed in 1/4 of the Pu–Pu pairs at 3.93 Å, half at 4.09 Å and half at 4.14 Å", "energy_meV_per_magnetic_atom": 1.2}, {"order": "spins opposed in all of the Pu–Pu pairs at 3.93 Å, none at 4.09 Å and none at 4.14 Å", "energy_meV_per_magnetic_atom": 18.8}]}, "ground_state": {"method": "r²SCAN+U", "program": "dft", "energy_above_hull_meV_per_atom": 15}, "notes_on_the_results": {"notes": ["By their coarse meshes of k-points, the list's energies can be several meV off.", "The crystal's relaxation began in space group C2/m with 11 atoms in the primitive cell, and didn't keep that symmetry.", "The magnetic order is undecided, since the lowest states are too close to rank with confidence. One of them has opposed spins and no net moment, and the values are for another.", "This is the lowest state found from 24 collinear starts. The list's distances and energies, per Pu, are from rougher runs with fewer k-points, on the structure relaxed from parallel spins. With the full k-points, and relaxed only where that promised a gain, the best other state lies 1.2 meV per Pu higher. The list leaves out further states, from +1.2 up.", "The electrons with a U may settle in several states, and this is the lowest that a search found in this cell. The orbitals with a U have less symmetry than the starting structure, and the atoms were free to follow. An order of f orbitals can distort a crystal far more here than it really does.", "The ground state's Fermi level lies about 0.1 eV above a gap of about 1.5 eV, with 1 electron between them for every 11 atoms, and about 0.1 eV below a gap of about 0.8 eV, with 1 hole between them for every 11 atoms. It is a half-metal, with its gap in the minority spin.", "The crystal comes out as a metal with its U, which suits insulators: a U favours moments, and an order of charges or orbitals that would open a gap can be missed."]}}